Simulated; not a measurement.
{"formula": "BaAlTaO5", "space_group": "C2/c", "property": "relaxed structure and formation energy", "method": {"name": "r²SCAN", "program": "dft", "known_error": "On oxides and halides in our tests, it missed measured formation enthalpies by 0.07 eV per atom and volumes by 1% on average. Its competing phases and elements may have used any of our builds. Put on one zero, their energies agreed within 0.13 meV per atom in nine of ten, but about one magnetic run in fifty ended in another state."}, "notes": ["A learned potential took the relaxation's first steps, and DFT finished it. No distortion of lower symmetry was looked for, except any that an order of spins or orbitals brings, so the crystal may be unstable against one.", "The values with spin–orbit coupling rest on a further run, with no atom moved. All the others leave it out.", "The hull is built from a list of measured and predicted phases of these elements, in the same method. Most of those were relaxed by a learned potential and then loosely by DFT, which in a few left the potential's cell as it was.", "In our tests the cohesive energies of 22 transition metals missed by 0.4 eV per atom on average, and a compound carries its elements' errors in proportion.", "A label such as O1 counts that element's sites, in the structure's order.", "The formation energy is relative to bcc Ba, fcc Al, bcc Ta and O₂ molecules.", "Our list of phases has no other structure of this formula, so none was compared.", "In a wide-gap oxide of Ti, V, Nb, Ta, Mo or W, the gap in r²SCAN is typically 0 to 15% below the measured edge of absorption, by our tests."], "caution": "Some of these results are doubtful; see the notes after them.", "structure": {"cell": {"a": 7.047, "b": 9.353, "c": 7.521, "beta": 114.51}, "sites": [["Ba", "4e", 0, 0.3323, 0.25], ["Al", "4e", 0, 0.6897, 0.25], ["Ta", "4a", 0, 0, 0], ["O", "4e", 0, 0.056, 0.25], ["O", "8f", 0.0854, 0.1986, 0.6051], ["O", "8f", 0.2043, 0.4282, 0.8985]], "relaxed_in": "r²SCAN", "before_relaxation": {"source": "a calculated one from the Alexandria database", "space_group": "C2/c", "cell": {"a": 7.143, "b": 9.438, "c": 7.615, "beta": 114.91}, "sites": [["Ba", "4e", 0, 0.3313, 0.25], ["Al", "4e", 0, 0.6895, 0.25], ["Ta", "4a", 0, 0, 0], ["O", "4e", 0, 0.0543, 0.25], ["O", "8f", 0.0837, 0.1994, 0.6043], ["O", "8f", 0.2049, 0.4291, 0.8959]]}}, "values": {"formation_energy_eV_per_atom": -3.271, "energy_above_hull_meV_per_atom": 39, "cohesive_energy_eV_per_atom": 6.74, "band_gap_eV": 4.19, "gap_is_direct": false, "least_direct_gap_eV": 4.23, "density_g_per_cm3": 6.26, "volume_Å3_per_atom": 14.1, "magnetic_order": "none", "formation_energy_with_spin_orbit_eV_per_atom": -3.269, "band_gap_with_spin_orbit_eV": 4.12, "least_direct_gap_with_spin_orbit_eV": 4.16, "dimensions_of_bonding": 3, "is_polar": false, "nearest_neighbours_Å": {"Al–O": 1.79, "Ta–O": 1.95, "Ba–O": 2.58}, "neighbours": {"Ba": "11 O (7 at 2.58 to 2.78 and 4 at 3.61 to 3.67 Å), 1 Al at 3.34 Å and 4 Ta (2 at 3.59 and 2 at 3.63 Å) [4 more O at 4.08 to 4.10 Å]", "Al": "4 O at 1.79 Å [AlO₄ tetrahedron, angles 104 to 112°]", "Ta": "6 O (2 at 1.95 and 4 at 2.01 Å) [TaO₆ octahedron, angles 86 to 94°]", "O1": "2 Ta at 1.95 Å (149° apart) and 1 Ba at 2.58 Å", "O2": "1 Al at 1.79 Å, 1 Ta at 2.01 Å (Al–O–Ta 131°) and 2 Ba at 2.68 and 2.78 Å", "O3": "1 Al at 1.79 Å, 1 Ta at 2.01 Å (Al–O–Ta 152°) and 3 Ba (1 at 2.65, 1 at 3.61 and 1 at 3.67 Å)"}, "shortest_distances_of_other_pairs_Å": {"Al–Ta": 3.46, "Ta–Ta": 3.76}, "lowest_mixture_of_other_formulas": [{"formula": "Ba5Ta4O15", "space_group": "P-3m1", "share_of_atoms": 0.391, "formation_energy_eV_per_atom": -3.315, "structure_is_from": "the Materials Project"}, {"formula": "Ba7Al64O103", "space_group": "P-62m", "share_of_atoms": 0.34, "formation_energy_eV_per_atom": -3.324, "structure_is_from": "the Materials Project"}, {"formula": "BaTa2O6", "space_group": "Pbam", "share_of_atoms": 0.27, "formation_energy_eV_per_atom": -3.283, "structure_is_by_analogy": true}], "energy_above_that_mixture_meV_per_atom": 39}, "notes_on_the_results": {"notes": ["In a separate calculation of its elastic constants at 0 K, a strain lowered the structure's energy, so it came out mechanically unstable. These values are for it undistorted.", "Through its 11 O, Ba shares faces with 2 Ta, edges with 6 Ba, 5 Al and 2 Ta, and corners with 4 Ba and 2 Ta. Through its 4 O, Al shares edges with 5 Ba, and corners with 4 Ta. Through its 6 O, Ta shares faces with 2 Ba, edges with 2 Ba, and corners with 2 Ba, 4 Al and 2 Ta (Ta–O–Ta 149°).", "No moments survive from a start with parallel spins.", "The band gap is indirect, from a point near k = (0.48, 0.04, −0.12) to the zone-boundary point k = (0.5, 0.5, 0). The least direct gap lies at a point near k = (0.41, 0.01, −0.01). Here k is in the reciprocal axes of the conventional cell."]}, "run_times": {"relaxation_and_ground_state": ["The learned potential PET-MAD, first guess at the structure, which DFT may not use (16 atoms): 15 s on 4 vCPUs (AMD EPYC).", "r²SCAN single point, 2 runs (16 atoms): 8 s (30 k-points) and 17 s (45 k-points, spin-polarised) on 4 vCPUs (AMD EPYC).", "r²SCAN single point (16 atoms, 180 k-points): 7 s on 16 vCPUs (AMD EPYC).", "r²SCAN relaxation (16 atoms, 45 k-points, 5 steps): 9 s on 16 vCPUs (AMD EPYC).", "r²SCAN single point with band energies, 2 runs (16 atoms, 45 k-points): 10 s (bands at 120 k-points) and 10 s (bands at 64 k-points) on 16 vCPUs (AMD EPYC).", "r²SCAN single point with band energies (16 atoms, 45 k-points, bands at 34 k-points): 15 s on 4 vCPUs (AMD EPYC).", "r²SCAN+SOC single point with band energies (16 atoms, 30 k-points, bands at 12 k-points): 10 s on 16 vCPUs (AMD EPYC).", "Together these used 16 vCPU-minutes."]}}